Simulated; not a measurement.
{"formula": "C2H10ClN2O2P", "space_group": "P2_1", "property": "electric field gradients and quadrupole couplings", "method": {"name": "r²SCAN+rVV10", "program": "dft", "known_error": "In our tests on 74 crystals, 83 quadrupole couplings of various elements lay typically 10% from the measured ones, and within 25% four times in five, though small ones can be far off."}, "notes": ["The gradients are for atoms at rest. Vzz is the tensor's principal value of largest size. A coupling is the size of eQVzz/h, for the isotope's tabulated quadrupole moment Q (Stone, IAEA, INDC(NDS)-0833, 2021). A site's number counts its element's sites in the structure's order.", "Our tests had no ²H, and no ¹⁴N in a molecule. Where water or a CH₃, NH₃ or NH₄ group turns, a measured coupling is an average, and can be far smaller.", "The remaining notes are on the crystal's structure and ground state.", "In a crystal of molecules, the gap in r²SCAN+rVV10 was typically 35 to 45% narrower than by G₀W₀ in our tests."], "caution": "Some of these results are doubtful; see the notes after them.", "values": {"sites": {"C1": {"Vzz_1e21_V_per_m2": 3.59, "asymmetry": 0.01}, "C2": {"Vzz_1e21_V_per_m2": 3.76, "asymmetry": 0.11}, "H1": {"Vzz_1e21_V_per_m2": 2.63, "asymmetry": 0.09, "isotope": "2H", "quadrupole_coupling_size_MHz": 0.182, "highest_NQR_line_MHz": 0.14}, "H2": {"Vzz_1e21_V_per_m2": 2.71, "asymmetry": 0.02, "isotope": "2H", "quadrupole_coupling_size_MHz": 0.187, "highest_NQR_line_MHz": 0.142}, "H3": {"Vzz_1e21_V_per_m2": 2.77, "asymmetry": 0.05, "isotope": "2H", "quadrupole_coupling_size_MHz": 0.191, "highest_NQR_line_MHz": 0.146}, "H4": {"Vzz_1e21_V_per_m2": 2.4, "asymmetry": 0.02, "isotope": "2H", "quadrupole_coupling_size_MHz": 0.166, "highest_NQR_line_MHz": 0.125}, "H5": {"Vzz_1e21_V_per_m2": 2.61, "asymmetry": 0.04, "isotope": "2H", "quadrupole_coupling_size_MHz": 0.181, "highest_NQR_line_MHz": 0.137}, "H6": {"Vzz_1e21_V_per_m2": 2.66, "asymmetry": 0.1, "isotope": "2H", "quadrupole_coupling_size_MHz": 0.184, "highest_NQR_line_MHz": 0.142}, "H7": {"Vzz_1e21_V_per_m2": 2.59, "asymmetry": 0.06, "isotope": "2H", "quadrupole_coupling_size_MHz": 0.179, "highest_NQR_line_MHz": 0.137}, "H8": {"Vzz_1e21_V_per_m2": 2.64, "asymmetry": 0.03, "isotope": "2H", "quadrupole_coupling_size_MHz": 0.182, "highest_NQR_line_MHz": 0.138}, "H9": {"Vzz_1e21_V_per_m2": 2.65, "asymmetry": 0.03, "isotope": "2H", "quadrupole_coupling_size_MHz": 0.183, "highest_NQR_line_MHz": 0.139}, "H10": {"Vzz_1e21_V_per_m2": 2.38, "asymmetry": 0.08, "isotope": "2H", "quadrupole_coupling_size_MHz": 0.164, "highest_NQR_line_MHz": 0.127}, "P": {"Vzz_1e21_V_per_m2": -2.01, "asymmetry": 0.3}, "O1": {"Vzz_1e21_V_per_m2": 7.44, "asymmetry": 0.1, "isotope": "17O", "quadrupole_coupling_size_MHz": 4.6, "highest_NQR_line_MHz": 1.38}, "O2": {"Vzz_1e21_V_per_m2": 7.04, "asymmetry": 0.24, "isotope": "17O", "quadrupole_coupling_size_MHz": 4.36, "highest_NQR_line_MHz": 1.29}, "N1": {"Vzz_1e21_V_per_m2": 2.77, "asymmetry": 0.38, "isotope": "14N", "quadrupole_coupling_size_MHz": 1.37, "highest_NQR_line_MHz": 1.16}, "N2": {"Vzz_1e21_V_per_m2": 2.84, "asymmetry": 0.06, "isotope": "14N", "quadrupole_coupling_size_MHz": 1.4, "highest_NQR_line_MHz": 1.07}, "Cl": {"Vzz_1e21_V_per_m2": 1.22, "asymmetry": 0.9, "Vzz_axis": "along a", "isotope": "35Cl", "quadrupole_coupling_size_MHz": 2.41, "highest_NQR_line_MHz": 1.36}}}, "structure": {"cell": {"a": 4.925, "b": 7.549, "c": 8.3, "beta": 94.92}, "sites": [["C", "2a", 0.1198, 0, 0.2765], ["C", "2a", 0.1798, 0.3788, 0.2945], ["H", "2a", -0.0322, 0.8968, 0.2889], ["H", "2a", 0.051, 0.5555, 0.1167], ["H", "2a", 0.1105, 0.0415, 0.1505], ["H", "2a", 0.154, 0.0452, 0.7299], ["H", "2a", 0.1685, 0.8838, 0.8735], ["H", "2a", 0.2747, 0.4757, 0.3792], ["H", "2a", 0.3344, 0.3345, 0.2167], ["H", "2a", 0.3869, 0.8454, 0.4245], ["H", "2a", 0.4489, 0.8437, 0.2296], ["H", "2a", 0.4631, 0.5237, 0.6533], ["P", "2a", 0.0513, 0.19, 0.4042], ["O", "2a", 0.2206, 0.1704, 0.5629], ["O", "2a", 0.2536, 0.7087, 0.5938], ["N", "2a", 0.0411, 0.9708, 0.8062], ["N", "2a", 0.3929, 0.9239, 0.3226], ["Cl", "2a", 0.4002, 0.6797, 0.0141]], "relaxed_in": "r²SCAN+rVV10", "starting_structure": "a measured one from the Crystallography Open Database"}, "ground_state": {"method": "r²SCAN+rVV10", "program": "dft", "energy_above_hull_meV_per_atom": 89, "magnetic_order": "none"}, "notes_on_the_results": {"notes": ["By Löwdin's projections, Cl's p orbital along the axis of Vzz holds 1.90 electrons, and the two across it 1.90 each on average. These counts move charge from anions to cations, so they compare only between sites with like neighbours, and to about 0.03 electron. In our tests an imbalance of under 0.2 electron followed the gradient poorly.", "Where the asymmetry is near 1, Vzz's sign and axis say little."]}, "run_times": {"this_property": ["r²SCAN+rVV10 single point with electric field gradients (36 atoms, 128 k-points): 15 s on 16 vCPUs (AMD EPYC).", "r²SCAN+rVV10 single point (36 atoms, 128 k-points): 20 s on 16 vCPUs (AMD EPYC).", "Together these used 9.3 vCPU-minutes."]}}